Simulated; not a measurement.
{"formula": "CrZr3Se8", "space_group": "R-3m", "property": "one free layer's structure and bands, and the energy to peel it off the crystal", "method": {"name": "r²SCAN+rVV10", "program": "dft", "known_error": "Layers with moments or a Hubbard U are all but untested against measurement, and in our tests of r²SCAN+rVV10 on others its exfoliation energies lay within the wide scatter of measurements for three crystals and 35% under the one measurement for a fourth, and of gapless layers only graphene has been compared, whose work function it put 0.3 eV too low."}, "notes": ["The layer's values leave out spin–orbit coupling.", "The free layer keeps the order of spins that it has within the crystal, though the crystal as a whole is antiferromagnetic, and no other was tried.", "r²SCAN can give a metal moments that the real one lacks, so the layer's may be false, and so may the bands that it has with them.", "The shortest contact between the crystal's layers is Se–Se.", "The layer was relaxed with about 14 Å of vacuum between its images, keeping its symmetry, and wasn't tested for distortions or unstable vibrations. Its cell is converged to about 0.3% by its stress, with any steps made between relaxations in fixed cells.", "The space group and the ground state are the bulk crystal's, as are the sizes of the errors in the later notes, though their warnings about the method hold for the layer too.", "The remaining notes are on the crystal's structure and ground state.", "Without a U, r²SCAN+rVV10 can turn an insulating sulfide or selenide with moments into a metal, as r²SCAN did GaV₄S₈ in our tests, though most such metals had no gap in HSE06 either.", "r²SCAN+rVV10 can give a metal moments that are too large, or that the real one lacks, and can choose the wrong order."], "caution": "Some of these results are doubtful; see the notes after them.", "values": {"exfoliation_energy_meV_per_Å2": 17.8, "exfoliation_energy_meV_per_atom": 71, "exfoliation_energy_from_a_better_stacking_meV_per_Å2": 20.7, "layer_band_gap_eV": 0.0, "layer_states_at_fermi_level_per_eV_per_atom": 0.23, "layer_work_function_eV": 6.24, "layer_magnetic_order": "ferromagnetic", "layer_net_moment_μB_per_formula_unit": 2.73, "layer_thickness_between_outermost_nuclei_Å": 3.26, "layer_strain_when_freed_percent": {"least": -0.7, "greatest": -0.6}, "layer_spacing_in_the_crystal_Å": 6.27, "shortest_contact_between_layers_Å": 3.73}, "structure": {"free_layer": {"layer_group_in_its_standard_setting": "p-3m1", "cell": {"a": 7.378, "b": 7.378, "gamma": 120.0}, "columns": ["element", "x", "y", "height_Å", "moment_within_its_sphere_μB"], "atoms": [["Cr", 0.0, 0.0, 0.0, 2.81], ["Zr", 0.0, 0.5, 0.0, 0.01], ["Zr", 0.5, 0.0, 0.0, 0.01], ["Zr", 0.5, 0.5, 0.0, 0.01], ["Se", 0.3333, 0.6667, -1.628, -0.02], ["Se", 0.3194, 0.1597, -1.561, -0.04], ["Se", 0.8403, 0.1597, -1.561, -0.04], ["Se", 0.8403, 0.6806, -1.561, -0.04], ["Se", 0.1597, 0.3194, 1.561, -0.04], ["Se", 0.1597, 0.8403, 1.561, -0.04], ["Se", 0.6806, 0.8403, 1.561, -0.04], ["Se", 0.6667, 0.3333, 1.628, -0.02]], "relaxed_in": "r²SCAN+rVV10"}, "bulk_crystal": {"cell": {"a": 7.426, "c": 18.806}, "sites": [["Cr", "3a", 0, 0, 0], ["Zr", "9e", 0.5, 0, 0], ["Se", "6c", 0, 0, 0.2479], ["Se", "18h", 0.1599, 0.8401, 0.082]], "relaxed_in": "r²SCAN+rVV10", "starting_structure": "a calculated one from the Alexandria database"}}, "ground_state": {"method": "r²SCAN+rVV10", "program": "dft", "energy_above_hull_meV_per_atom": 72, "magnetic_order": "antiferromagnetic", "kind_of_order_is_decided_in_this_method": false}, "notes_on_the_results": {"notes": ["By an estimate from runs of rigid layers, the crystal would gain 2.8 meV/Å² by sliding its layers to another stacking.", "The remaining notes are on the crystal's structure and ground state.", "The crystal's relaxation began in space group C2/m with 12 atoms in the primitive cell, and ended within 0.03 Å of the higher symmetry of space group R-3m.", "The magnetic order is undecided, since the lowest states are too close to rank with confidence.", "The ground state's Fermi level lies about 0.5 eV below a gap of about 0.5 eV, with 2 holes between them for every 24 atoms."]}, "run_times": {"this_property": ["r²SCAN+rVV10 single point, 10 runs (spin-polarised): from 12 s (12 atoms, 64 k-points, cell with vacuum) to 6.0 min (24 atoms, 384 k-points) on 16 vCPUs (AMD EPYC), summing to 42 min.", "r²SCAN+rVV10 relaxation in a fixed cell, 3 runs (12 atoms, 64 k-points, spin-polarised, cell with vacuum, 4 steps): 17 to 20 s each on 16 vCPUs (AMD EPYC), summing to 55 s.", "r²SCAN+rVV10 single point with band energies (12 atoms, 64 k-points, bands at 51 k-points, spin-polarised, cell with vacuum): 36 s on 16 vCPUs (AMD EPYC).", "Together these used 12 vCPU-hours."]}}